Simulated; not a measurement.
{"formula": "Sr4BiPO", "space_group": "I4mm", "property": "infrared spectrum", "method": {"name": "r²SCAN+rVV10, from the harmonic vibrations at Γ and the Born charges, with the response to a field in r²SCAN", "program": "dft", "known_error": "In our tests of r²SCAN on 200 measured infrared and Raman lines of 41 crystals, half of the frequencies were within 1.6% and nine in ten within 7%, soft ones worst, but no intensity was compared with a measurement."}, "notes": ["By symmetry, the optical modes are B1, seen in Raman spectra alone; and 5A1 + 6E, seen in both Raman and infrared spectra.", "Only a few kinds of bond are examined in naming a mode's motion, so it may also stretch others.", "The lines are at their harmonic, transverse frequencies. Stability away from Γ wasn't calculated. Intensities are areas, averaged over directions and for a mole of the formula as it's written. A relative one has the largest as 100, and is null where symmetry forbids the line. Brackets give the direction of the field that is absorbed. Only the main shares of the kinetic energy are given.", "The values leave out spin–orbit coupling.", "The remaining notes are on the crystal's structure and ground state.", "Without spin–orbit coupling, the gap in r²SCAN+rVV10 of a compound of Pb, Bi or Po can be far wider than the real one, as it is in PbTe and Bi₂Te₃.", "With spin–orbit coupling a gap in r²SCAN+rVV10 is usually too narrow, so it needn't be nearer the real one than the gap without."], "caution": "Some of these results are doubtful; see the notes after them.", "structure": {"cell": {"a": 4.863, "c": 17.161}, "sites": [["Sr", "2a", 0, 0, 0], ["Sr", "2a", 0, 0, 0.3554], ["Sr", "4b", 0, 0.5, 0.1578], ["Bi", "2a", 0, 0, 0.8043], ["P", "2a", 0, 0, 0.5336], ["O", "2a", 0, 0, 0.142]], "relaxed_in": "r²SCAN+rVV10", "starting_structure": "a calculated one from the Alexandria database"}, "values": {"infrared_active_lines": 11, "strongest_line_cm-1": 331, "its_intensity_km_per_mol": 1167, "total_intensity_km_per_mol": 3642, "highest_polar_longitudinal_frequency_cm-1": 366, "lines": [{"frequency_cm-1": 60, "symmetry": "E (⊥ c)", "relative_intensity": 19, "raman_active": true, "kinetic_energy": "Sr 70%, Bi 30%"}, {"frequency_cm-1": 72, "symmetry": "E (⊥ c)", "relative_intensity": 2, "raman_active": true, "kinetic_energy": "Sr 70%, Bi 18%"}, {"frequency_cm-1": 84, "symmetry": "B1", "relative_intensity": null, "raman_active": true, "kinetic_energy": "Sr 100%"}, {"frequency_cm-1": 97, "symmetry": "E (⊥ c)", "relative_intensity": 3, "raman_active": true, "kinetic_energy": "Sr 80%, Bi 18%"}, {"frequency_cm-1": 98, "symmetry": "A1 (∥ c)", "relative_intensity": 8, "raman_active": true, "kinetic_energy": "Sr 61%, Bi 37%"}, {"frequency_cm-1": 109, "symmetry": "A1 (∥ c)", "relative_intensity": 2, "raman_active": true, "kinetic_energy": "Sr 66%, Bi 28%"}, {"frequency_cm-1": 137, "symmetry": "E (⊥ c)", "relative_intensity": 90, "raman_active": true, "kinetic_energy": "P 70%, Sr 29%"}, {"frequency_cm-1": 165, "symmetry": "E (⊥ c)", "relative_intensity": 0, "raman_active": true, "kinetic_energy": "Sr 83%"}, {"frequency_cm-1": 173, "symmetry": "A1 (∥ c)", "relative_intensity": 1, "raman_active": true, "kinetic_energy": "Sr 96%"}, {"frequency_cm-1": 224, "symmetry": "A1 (∥ c)", "relative_intensity": 45, "raman_active": true, "kinetic_energy": "P 90%"}, {"frequency_cm-1": 303, "symmetry": "A1 (∥ c)", "relative_intensity": 42, "raman_active": true, "kinetic_energy": "O 90%", "motion": "stretches Sr–O"}, {"frequency_cm-1": 331, "symmetry": "E (⊥ c)", "relative_intensity": 100, "raman_active": true, "kinetic_energy": "O 89%", "motion": "stretches Sr–O"}]}, "ground_state": {"method": "r²SCAN+rVV10", "program": "dft", "energy_above_hull_meV_per_atom": 3, "magnetic_order": "none"}, "notes_on_the_results": {"notes": ["The second strongest line, at 137 cm⁻¹, is 90% as strong as the strongest, so a small error could make them change places.", "The Born charges, as means over directions and each element's atoms, are 2.32 for Sr, −2.86 for Bi, −3.34 for P and −3.08 for O."]}, "run_times": {"this_property": ["r²SCAN+rVV10 finite-difference Γ-point phonons with their ground state (7 atoms, 147 k-points): 52 s on 16 vCPUs (AMD EPYC).", "r²SCAN DFPT permittivity and Born charges with their ground state (7 atoms, 147 k-points, 1,176-point k-mesh for the density and further k-points of its own for the field's response): 52 s on 16 vCPUs (AMD EPYC).", "Together these used 28 vCPU-minutes."]}}